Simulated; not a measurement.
{"formula": "SnBr2", "space_group": "Pnma", "property": "large polarons", "method": {"name": "r²SCAN+rVV10, by Fröhlich's model and Feynman's solution of it, from the band masses, the Born charges and the vibrations at Γ, with the response to a field in r²SCAN", "program": "dft", "known_error": "In our tests on six simple semiconductors and halides, the electrons' coupling lay within 20% of the value that follows from measurements in five (listed by Devreese, arXiv:cond-mat/0004497) and was half of it in CuCl (whose measured phonon we took from memory), and holes, edges of d or f bands and compounds of Pb, Bi or Po weren't tested."}, "notes": ["Spin–orbit coupling is left out. Where an edge is made of the levels of Sn or Br, other than s levels, it can change that carrier's mass severalfold, and the other values change with the mass.", "Masses are in electron masses, at the polar phonons' energy from each band edge, and α is the Fröhlich coupling. The model leaves out short-range forces, which can trap a carrier whatever its α.", "Here k is in the reciprocal vectors of the cell that is given.", "The remaining notes are on the crystal's structure and ground state.", "The gap of a halide in r²SCAN+rVV10 is typically 25 to 35% too narrow, by our tests."], "values": {"electron_frohlich_coupling": 3.64, "electron_polaron_binding_meV": 66, "electron_polaron_mass_m_e": 1.8, "hole_frohlich_coupling": null, "hole_polaron_binding_meV": null, "hole_polaron_mass_m_e": null, "mean_longitudinal_polar_phonon_meV": 17}, "structure": {"cell": {"a": 8.574, "b": 4.181, "c": 10.433}, "sites": [["Sn", "4c", 0.1246, 0.25, 0.1684], ["Br", "4c", 0.0118, 0.25, 0.6799], ["Br", "4c", 0.3334, 0.25, 0.4483]], "relaxed_in": "r²SCAN+rVV10", "starting_structure": "a calculated one from the Materials Project"}, "ground_state": {"method": "r²SCAN+rVV10", "program": "dft", "energy_above_hull_meV_per_atom": 0, "magnetic_order": "none"}, "notes_on_the_results": {"notes": ["ε∞ is 5.42 and ε₀ is 31.4, and 1/ε∞ − 1/ε₀, as a mean over directions, is 0.146. The longitudinal polar modes that screen most lie between 10 and 23 meV.", "Electrons, at a point near k = (0.14, 0, 0.23): the conductivity mass is 0.62, and α uses ⟨√m⟩² = 0.78. Summed over the polar modes, α is 3.64, and with a mean phonon of 17 meV the length √(ħ/2mω) is 16.9 Å. The polaron is bound by 65.6 meV, and its mass is 1.8. With the band's anisotropy, the coupling adds to the polaron's mass, to first order, as α = 4.70 would in a round band. By direction and band, the masses run from about 0.29 to 2.3 or more, so one mass stands for them only roughly.", "Holes, at a point near k = (0, 0.25, 0): the conductivity mass is 0.99, and α uses ⟨√m⟩² = 0.88. Summed over the polar modes, α is 3.90, and with a mean phonon of 17 meV the length √(ħ/2mω) is 15.7 Å. The polaron is bound by 71.8 meV, and its mass is 2.7. The conductivity mass and the polaron's mass are unsure, since they depend on how the band is interpolated and averaged between the calculated directions. None of these numbers for the holes counts as a value, since in r²SCAN+rVV10 another valley at a point near k = (0, 0, 0.15), or a flat stretch of the band, lies within 0.05 eV of their edge, and the model leaves that out.", "Each band within 0.12 eV of an edge is calculated out to 0.4 Å⁻¹ from it, and interpolated smoothly between the calculated directions. The conductivity mass is from the carriers' mean squared speed in those bands, by Boltzmann's weights. Their kT is set to two fifths of the phonons' energy, so that a parabolic band's current would be carried at that energy.", "For the coupling and the range of masses, a band is taken as a parabola in each direction, which understates α and the polaron's mass where it flattens further out. Where it doesn't reach the phonons' energy, the parabola is fitted where it comes nearest to that, and is rough. In the coupling, a split-off band counts by its Boltzmann factor at 300 K, or is left out if it's over 0.04 eV away and flat in some direction. A polaron's mass is the conductivity mass times the factor that Feynman's whole solution gives for the ellipsoid that best fits its band."]}, "run_times": {"this_property": ["r²SCAN+rVV10 finite-difference Γ-point phonons with their ground state (12 atoms, 40 k-points): 40 s on 16 vCPUs (AMD EPYC).", "r²SCAN DFPT permittivity and Born charges with their ground state (12 atoms, 40 k-points, further k-points of its own for the field's response): 18 s on 16 vCPUs (AMD EPYC).", "r²SCAN+rVV10 single point with band energies, 2 runs (12 atoms, 36 k-points): 10 s (bands at 197 k-points) and 10 s (bands at 98 k-points) on 16 vCPUs (AMD EPYC).", "r²SCAN+rVV10 single point with band energies, 5 runs (12 atoms, 36 k-points): from 8 s (bands at 4 k-points) to 11 s (bands at 10 k-points) on 4 vCPUs (AMD EPYC), summing to 47 s.", "Together these used 24 vCPU-minutes."]}}